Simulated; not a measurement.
{"formula": "Co3InSnS2", "space_group": "R-3m", "property": "point defect", "of": {"defect": "O on S's site"}, "method": {"name": "HSE06 supercell at one k-point, with the atoms held where r²SCAN left them after a search in PBEsol, and corrected for its size", "program": "VASP 6.6.1, with our DFT code for the band gap and the permittivities, and pydefect 0.10.1 for the correction", "known_error": "This sort of defect wasn't checked systematically, but donors' levels deeper than 0.1 eV were 0.3 eV from measured ones on average, and anion vacancies' 0.5 eV."}, "notes": ["Charges from +2 to −2 were calculated, in a supercell of 56 atoms whose images lie 10.5 Å apart. There, at one mean-value k-point, away from Γ, VASP relaxed 14 defect structures with PBEsol, and then, with r²SCAN, the best at each charge that the defect held. A relaxation stops, often at its first step in the second functional, once it is predicted to gain under 4 meV more in the first or 8 meV in the second, and that gain is counted. One that runs out of steps may have up to 50 meV left. The size correction (after Kumagai and Oba) uses a static permittivity of 51 to 52 by axis.", "An electron that might trap itself beside it wasn't sought.", "The remaining notes are on the crystal's structure and ground state.", "r²SCAN puts the magnetic metals Cr, Fe and Co too low in energy beside many of their compounds, so this crystal's energy above the hull may be too high."], "caution": "Some of these results are doubtful; see the notes after them.", "values": {"stable_charges": null, "transition_levels": null}, "structure": {"cell": {"a": 5.252, "c": 13.528}, "sites": [["Co", "9d", 0.5, 0, 0.5], ["In", "3a", 0, 0, 0], ["Sn", "3b", 0, 0, 0.5], ["S", "6c", 0, 0, 0.279]], "relaxed_in": "r²SCAN", "starting_structure": "a calculated one from the Materials Project"}, "ground_state": {"method": "r²SCAN", "program": "our DFT code", "energy_above_hull_meV_per_atom": 34, "magnetic_order": "none"}, "notes_on_the_results": {"notes": ["VASP then ran HSE06 on two of the defect's structures and on the perfect cell, with the atoms held. Those are the states that were stable in r²SCAN or might become so, and the hybrid hasn't tested any other charge. The valence-band top is the perfect cell's highest level, moved by r²SCAN's step from its k-point to the true top, and the gap of 0.7 eV is HSE06's by our DFT code. These values leave out spin–orbit coupling, which hardly changes the ground state's gap.", "Its levels in HSE06 aren't settled, since not every run finished soundly.", "Counting from the valence-band top, the study from r²SCAN's energies, in the same gap, has (+1/0) at 0.29 eV.", "These further numbers aren't settled. HSE06 has only a state at a charge of 0, and so no level.", "The remaining notes are on the crystal's structure and ground state.", "In r²SCAN, a gap as narrow as this crystal's is often half the real one, or less."]}, "run_times": {"this_property": ["Our DFT code, r²SCAN single point (7 atoms, 108 k-points): 7 s on 4 vCPUs (AMD EPYC).", "Our DFT code, HSE06 single point with band energies, 2 runs (7 atoms, 5×5×5 k-mesh): 35 s (bands at 3 k-points) and 49 s (bands at 5 k-points) on 16 vCPUs (AMD EPYC).", "Our DFT code, HSE06 single point (7 atoms, 5×5×5 k-mesh): 21 s on 16 vCPUs (AMD EPYC).", "Our DFT code, r²SCAN single point with band energies (7 atoms, 6×6×6 k-mesh, bands at 4 k-points): 7 s on 4 vCPUs (AMD EPYC).", "Our DFT code, r²SCAN DFPT Γ-point phonons, permittivity and Born charges with their ground state (7 atoms, 7×7×7 k-mesh, further k-points of its own for the field's response): 45 s on 16 vCPUs (AMD EPYC).", "pydefect, finite-size charge corrections, 14 runs: 2 to 5 s each on 4 vCPUs (Intel Xeon), summing to 36 s.", "Its runs, timed or not, include those on the perfect crystal, and the semilocal search for the defect's structures."]}}